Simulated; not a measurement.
{"formula": "ScTiZnGa", "space_group": "F-43m", "property": "plasma frequency and Fermi velocity", "method": {"name": "r²SCAN", "program": "The DFT code and BoltzTraP2 26.3.1", "known_error": "In our tests on 28 metals, its plasma frequencies missed the measured ones by 13% in the median and were mostly too high, most of all in the magnets Fe and FeSn, at 1.7 and 2.6 times the measured."}, "notes": ["BoltzTraP2 interpolated the bands from 180 irreducible k-points. The sums over the Fermi surface are at 300 K, without spin–orbit coupling, averaged over magnetic domains. The plasma frequency is Drude's, unscreened. All electrons are taken to have one mean free path λ, which isn't calculated. Correlations that make electrons heavier are left out.", "These are the figures of the magnetic order that is given, and can change much with that order.", "The remaining notes are on the crystal's structure and ground state.", "r²SCAN can give a metal moments that are too large, or that the real one lacks, and can choose the wrong order."], "caution": "The crystal's structure or ground state is in some doubt; see the notes after the results.", "values": {"plasma_frequency_eV": 2.18, "rms_fermi_velocity_1e5_m_per_s": 2.76, "resistivity_times_mean_free_path_1e-16_ohm_m2": 30.9}, "structure": {"cell": {"a": 6.484}, "sites": [["Sc", "4a", 0, 0, 0], ["Ti", "4b", 0.5, 0.5, 0.5], ["Zn", "4c", 0.25, 0.25, 0.25], ["Ga", "4d", 0.75, 0.75, 0.75]], "relaxed_in": "r²SCAN", "starting_structure": "a calculated one from the Open Quantum Materials Database"}, "ground_state": {"method": "r²SCAN", "program": "dft", "energy_above_hull_meV_per_atom": 79, "magnetic_order": "antiferromagnetic"}, "notes_on_the_results": {"notes": ["On their own k-mesh, these sums have 0.41 states per eV and atom at the Fermi level.", "The remaining notes are on the crystal's structure and ground state.", "In its magnetic order, a distortion strains the crystal by up to 2.8%, which is averaged out in the structure that is given."]}, "run_times": {"this_property": ["r²SCAN single point with band energies, 5 runs (16 atoms, 864 k-points, spin-polarised): from 68 s (bands at 38 k-points) to 2.7 min (bands at 320 k-points) on 16 vCPUs (AMD EPYC), summing to 9.4 min.", "BoltzTraP2, band interpolation and Boltzmann transport, 3 runs (16 atoms): from 4 s (18 bands, 89 irreducible k-points) to 6 s (16 bands, 180 irreducible k-points) on 4 vCPUs (AMD EPYC), summing to 15 s.", "Together these used 2.5 vCPU-hours."]}}